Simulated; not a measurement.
{"formula": "Sr2Ir3AuGe4", "space_group": "P-4m2", "property": "Bader charges", "method": {"name": "r²SCAN, with Bader's analysis of the density", "program": "our DFT code", "known_error": "In our tests on over 100 crystals, our DFT code's and VASP's mean charges of an element differed by 0.01 e in the median, and by about 0.3 e at most, in perchlorates, where our DFT code's match a calculation with all the electrons."}, "notes": ["Sites are numbered by element in the order of the structure's list, and are given only where an element's atoms differ by 0.05 e or more.", "A Bader charge is not an oxidation state: in a salt it's usually smaller, and in an alloy it also counts how the atoms share the space.", "Our own script averages the atoms' charges, and gives any maximum of the density on a bond between two like atoms of a non-metal or metalloid to those atoms.", "Electrons between the atoms, as in an electride, count as an atom's unless the density has a maximum there.", "The values leave out spin–orbit coupling."], "structure": {"cell": {"a": 4.37, "c": 10.166}, "sites": [["Sr", "2g", 0, 0.5, 0.2553], ["Ir", "1a", 0, 0, 0], ["Ir", "2g", 0, 0.5, 0.6214], ["Au", "1b", 0.5, 0.5, 0], ["Ge", "1c", 0.5, 0.5, 0.5], ["Ge", "1d", 0, 0, 0.5], ["Ge", "2g", 0, 0.5, 0.8647]], "relaxed_in": "r²SCAN", "starting_structure": "a calculated one from the Alexandria database"}, "values": {"mean_charges_e": {"Sr": 1.41, "Ir": -1.09, "Au": -0.64, "Ge": 0.27}, "charges_of_unlike_sites_e": {"Ir1": -0.83, "Ir2": -1.22, "Ge1": 0.32, "Ge2": 0.32, "Ge3": 0.22}, "mean_basin_volumes_Å3": {"Sr": 17.2, "Ir": 24.1, "Au": 22.2, "Ge": 16.3}}, "ground_state": {"method": "r²SCAN", "program": "our DFT code", "energy_above_hull_meV_per_atom": 110, "magnetic_order": "none"}, "run_times": {"this_property": ["Our DFT code, r²SCAN single point with Bader charges (10 atoms, 432 k-points): 64 s on 4 vCPUs (Intel Xeon)."]}}